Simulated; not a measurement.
{"formula": "Tl3P11", "space_group": "Cm", "property": "relaxed structure and formation energy", "method": {"name": "r²SCAN+rVV10", "program": "our DFT code", "known_error": "On compounds with a large volume per atom in our tests, it missed measured formation enthalpies by 0.06 eV per atom and volumes by 1.7% on average. Its competing phases and elements may have used any of our builds. Put on one zero, their energies agreed within 0.13 meV per atom in nine of ten, but about one magnetic run in fifty ended in another state."}, "notes": ["The values with spin–orbit coupling rest on a further run, with no atom moved. All the others leave it out. In our tests on six compounds, our DFT code and VASP differed by 0.01 eV per atom on average in the coupling's effect on the formation energy.", "The hull is built from a list of measured and predicted phases of these elements, in the same method. Most of those were relaxed by a learned potential and then loosely by DFT, which in a few left the potential's cell as it was.", "Without spin–orbit coupling, which lowers free atoms of Tl, Pb, Bi and Po, the cohesive energy is too high.", "A label such as Tl1 counts that element's sites, in the structure's order.", "The formation energy is relative to hcp Tl and black P (measured enthalpies usually start from red P or else from white P, which lies higher).", "Our list of phases has no other structure of this formula, so none was compared.", "Without spin–orbit coupling, a narrow gap in r²SCAN+rVV10 of a compound of Sb, Te, Hg or Tl can be too wide as well as too narrow.", "With spin–orbit coupling a gap in r²SCAN+rVV10 is usually too narrow, so it needn't be nearer the real one than the gap without."], "caution": "Some of these results are doubtful; see the notes after them.", "values": {"formation_energy_eV_per_atom": 0.03, "energy_above_hull_meV_per_atom": 81, "cohesive_energy_eV_per_atom": 3.26, "band_gap_eV": 0.58, "gap_is_direct": false, "least_direct_gap_eV": 0.87, "density_g_per_cm3": 4.72, "volume_Å3_per_atom": 23.96, "magnetic_order": "none", "formation_energy_with_spin_orbit_eV_per_atom": 0.05, "band_gap_with_spin_orbit_eV": 0.47, "least_direct_gap_with_spin_orbit_eV": 0.76, "dimensions_of_bonding": 3, "is_polar": true, "nearest_neighbours_Å": {"P–P": 2.16, "Tl–P": 2.82}, "neighbours": {"Tl1": "6 P (1 at 2.94, 1 at 3.04 and 4 at 3.19 Å) and 1 Tl at 3.06 Å [6 more P at 3.81 to 3.87 Å]", "Tl2": "4 P (1 at 2.82, 1 at 3.12 and 2 at 3.15 Å) and 1 Tl at 3.06 Å [TlP₄, all to one side, with angles of 82, 87, 112 and 133°; 2 more P at 3.60 Å]", "Tl3": "4 P (1 at 2.87, 2 at 3.11 and 1 at 3.13 Å) [TlP₄, all to one side, with angles of 84, 88, 116 and 125°]", "P1, P2 and P3": "2 P at 2.16 to 2.21 Å (100 to 113° apart) and 2 Tl at 2.82 to 3.13 Å", "P4, P5 and P6": "3 P at 2.16 to 2.29 Å and 1 Tl at 3.11 to 3.19 Å", "P7": "3 P (1 at 2.17, 1 at 2.22 and 1 at 2.25 Å) and 1 Tl at 3.15 Å"}, "lowest_mixture_of_other_formulas": [{"formula": "TlP5", "space_group": "Pmc2_1", "share_of_atoms": 0.714, "formation_energy_eV_per_atom": -0.05, "structure_is_from": "the Materials Project"}, {"formula": "TlP2", "space_group": "P2_1/c", "share_of_atoms": 0.286, "formation_energy_eV_per_atom": -0.055, "structure_is_by_analogy": true}], "energy_above_that_mixture_meV_per_atom": 81}, "structure": {"cell": {"a": 12.926, "b": 9.091, "c": 6.73, "beta": 121.95}, "sites": [["Tl", "2a", 0, 0, 0], ["Tl", "2a", 0.2547, 0, 0.0733], ["Tl", "2a", 0.5017, 0, 0.7073], ["P", "2a", 0.1398, 0, 0.5322], ["P", "2a", 0.4832, 0, 0.1142], ["P", "2a", 0.7857, 0, 0.044], ["P", "4b", 0.0422, 0.1957, 0.5462], ["P", "4b", 0.0825, 0.3021, 0.2854], ["P", "4b", 0.2749, 0.3751, 0.5228], ["P", "4b", 0.3402, 0.3176, 0.287]], "relaxed_in": "r²SCAN+rVV10", "before_relaxation": {"source": "a calculated one from the Open Quantum Materials Database", "space_group": "Cm", "cell": {"a": 13.077, "b": 9.097, "c": 7.024, "beta": 119.52}, "sites": [["Tl", "2a", 0, 0, 0], ["Tl", "2a", 0.2489, 0, 0.0192], ["Tl", "2a", 0.5343, 0, 0.7543], ["P", "2a", 0.1255, 0, 0.4981], ["P", "2a", 0.493, 0, 0.1318], ["P", "2a", 0.799, 0, 0.0759], ["P", "4b", 0.0374, 0.1956, 0.5391], ["P", "4b", 0.0858, 0.3017, 0.2953], ["P", "4b", 0.2713, 0.375, 0.5199], ["P", "4b", 0.342, 0.3133, 0.2982]]}}, "notes_on_the_results": {"notes": ["DFT reaches this structure both by itself and after a learned potential has taken the relaxation's first steps. No distortion of lower symmetry was looked for, except any that an order of spins or orbitals brings, so the crystal may be unstable against one.", "With a gap as narrow as this crystal's, r²SCAN+rVV10 can put the wrong valley lowest, as it does in Ge.", "Through its 6 P, Tl1 shares corners with 2 Tl (Tl–P–Tl 137 to 174°). Through their 4 P, Tl2 and Tl3 each share corners with 2 Tl (Tl–P–Tl 121 to 174°).", "No moments survive from a start with parallel spins.", "The band gap is indirect, from a point near k = (0.93, 0, −0.17) to a point near k = (0.9, 0, −0.44). The least direct gap lies at a point near k = (0.76, 0, −0.34). Here k is in the reciprocal axes of the conventional cell."]}, "run_times": {"relaxation_and_ground_state": ["The learned potential PET-MAD, first guess at the structure, which DFT may not use (14 atoms): 13 s on 4 vCPUs (Intel Xeon).", "Our DFT code, r²SCAN+rVV10 single point, 3 runs (14 atoms): from 12 s (45 k-points) to 16 s (24 k-points, spin-polarised) on 4 vCPUs, summing to 41 s.", "Our DFT code, r²SCAN+rVV10 relaxation, 4 runs (14 atoms): from 15 s (32 k-points, 5 steps) to 86 s (48 k-points, 12 steps) on 4 vCPUs (Intel Xeon), summing to 2.9 min.", "Our DFT code, r²SCAN+rVV10 relaxation (14 atoms, 126 k-points, 2 steps): 14 s on 16 vCPUs (Intel Xeon).", "Our DFT code, r²SCAN+rVV10 single point with band energies, 2 runs (14 atoms, 75 k-points): 8 s (bands at 45 k-points) and 16 s (bands at 111 k-points) on 16 vCPUs.", "Our DFT code, r²SCAN+rVV10 single point with band energies (14 atoms, 75 k-points, bands at 28 k-points): 45 s on 4 vCPUs (Intel Xeon Platinum 8488C).", "Our DFT code, r²SCAN+rVV10+SOC single point with band energies (14 atoms, 45 k-points, bands at 14 k-points): 19 s on 16 vCPUs (Intel Xeon).", "Our DFT code, r²SCAN+rVV10+SOC single point with band energies (14 atoms, 45 k-points, with a search for the band edges over many further k-points): 3 s on one H100 GPU.", "Together these used 34 vCPU-minutes and 3 s of an H100."]}}